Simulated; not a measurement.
{"formula": "Sr2Co2O5", "space_group": "P4/mmm", "property": "magnetocrystalline anisotropy and orbital moments", "method": {"name": "r²SCAN with spin–orbit coupling, by second variation with a local stand-in for r²SCAN's exchange–correlation kernel in the spins' response", "program": "dft", "known_error": "On insulators with first-row d³ or high-spin d⁵ ions in our tests, it missed the measured anisotropy by up to 0.35 meV per magnetic atom."}, "notes": ["These values belong to the calculated collinear order, which may well not be the real one, and another order would have others.", "The finest k-mesh has 1,536 points, with 128 empty bands and a smearing of 0.1 eV.", "The remaining notes are on the crystal's structure and ground state.", "In our tests on oxides, the gap in r²SCAN with a U missed measured ones by 0.5 eV on average, and was about as often too wide as too narrow.", "r²SCAN+U can choose the wrong magnetic order, or give one to a crystal that really has none."], "caution": "Some of these results are doubtful; see the notes after them.", "structure": {"cell": {"a": 5.57, "c": 3.619}, "sites": [["Sr", "2e", 0, 0.5, 0.5], ["Co", "1a", 0, 0, 0], ["Co", "1c", 0.5, 0.5, 0], ["O", "1b", 0, 0, 0.5], ["O", "4j", 0.2667, 0.2667, 0]], "relaxed_in": "r²SCAN+U (U = 2.3 eV on Co)", "starting_structure": "a calculated one from the Materials Project"}, "values": {"anisotropy_constant_MJ_per_m3": null}, "ground_state": {"method": "r²SCAN+U", "program": "dft", "energy_above_hull_meV_per_atom": 32, "magnetic_order": "antiferromagnetic", "kind_of_order_is_decided_in_this_method": false}, "notes_on_the_results": {"notes": ["None of the figures below is given as a value, since r²SCAN loses the gap that the crystal has in its ground state.", "Spin–orbit coupling is added to the collinear state by second variation. In r²SCAN the spin moments within atomic spheres are Co1 ±2.69, Co2 ±1.69, O2 ±0.13 μB. This calculation leaves out the U, so its moments and gap differ from the ground state's.", "The easiest direction comes out as c. Spins along b cost 0.53 meV per magnetic atom more, and along a, the hardest, 0.54. The barrier between the first two is K = 1.52 MJ/m³, to within about 0.36 from the k-points and their smearing. The order has less symmetry than the crystal, and these directions are for one of its domains.", "Orbital moments within atomic spheres, in second variation, with the spins along c and then along b, and positive where parallel to the atom's spin: Co1 0.099 and 0.062; Co2 0.031 and 0.089; O2 0.000 and 0.003 μB.", "In the calculated order, spins are opposed in all of the Co1–Co1 pairs at 3.62 Å and in all of the Co2–Co2 pairs at 3.62 Å. An element's sites are numbered as they come in the structure. The real crystal's pattern can be another.", "The remaining notes are on the crystal's structure and ground state.", "Another structure of this formula, one from the Materials Project in space group Pnma, lies 31 meV per atom below the crystal."]}, "run_times": {"this_property": ["r²SCAN single point with force-theorem magnetic anisotropy, 3 runs (18 atoms, spin-polarised): from 49 s (64 k-points) to 5.6 min (192 k-points, 1,536-point k-mesh for the non-self-consistent bands) on 16 vCPUs (Intel Xeon), summing to 8.0 min.", "pymatgen, Ewald sums of magnetic dipoles: 1 s on 4 vCPUs (AMD EPYC).", "Together these used 2.1 vCPU-hours."]}}